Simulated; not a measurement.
{"formula": "HfZr5Co6", "space_group": "Immm", "property": "Bader charges", "method": {"name": "r²SCAN, with Bader's analysis of the density", "program": "our DFT code", "known_error": "In our tests on over 100 crystals, our DFT code's and VASP's mean charges of an element differed by 0.01 e in the median, and by about 0.3 e at most, in perchlorates, where our DFT code's match a calculation with all the electrons."}, "notes": ["A Bader charge is not an oxidation state: in a salt it's usually smaller, and in an alloy it also counts how the atoms share the space.", "Our own script averages the atoms' charges, and gives any maximum of the density on a bond between two like atoms of a non-metal or metalloid to those atoms.", "Electrons between the atoms, as in an electride, count as an atom's unless the density has a maximum there.", "The values leave out spin–orbit coupling.", "The remaining notes are on the crystal's structure and ground state.", "r²SCAN puts the magnetic metals Cr, Fe and Co too low in energy beside many of their compounds, so one that has been made can seem unstable, most of all where that element is among its competing phases.", "r²SCAN can give a metal moments that are too large, or that the real one lacks, and can choose the wrong order."], "structure": {"cell": {"a": 4.529, "b": 6.403, "c": 13.591}, "sites": [["Hf", "2a", 0, 0, 0], ["Zr", "2d", 0.5, 0, 0.5], ["Zr", "4i", 0, 0, 0.3331], ["Zr", "4j", 0.5, 0, 0.166], ["Co", "4h", 0, 0.2524, 0.5], ["Co", "8l", 0, 0.2487, 0.1657]], "relaxed_in": "r²SCAN", "starting_structure": "a calculated one from the Alexandria database"}, "values": {"mean_charges_e": {"Hf": 1.33, "Zr": 1.36, "Co": -1.36}, "mean_basin_volumes_Å3": {"Hf": 14.6, "Zr": 14.3, "Co": 18.5}}, "ground_state": {"method": "r²SCAN", "program": "our DFT code", "energy_above_hull_meV_per_atom": 1, "magnetic_order": "ferromagnetic"}, "run_times": {"this_property": ["Our DFT code, r²SCAN single point with Bader charges (12 atoms, 480 k-points, spin-polarised): 70 s on 16 vCPUs (Intel Xeon)."]}}